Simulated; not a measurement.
{"formula": "Y2ZnSe4", "space_group": "Fd-3m", "property": "point defect", "of": {"defect": "Zr on Y's site"}, "method": {"name": "HSE06 supercell at one k-point, with the atoms held where r²SCAN+rVV10 left them after a search in PBEsol, and corrected for its size", "program": "VASP 6.6.1, with our DFT code for the band gap and the permittivities, and pydefect 0.10.1 for the correction"}, "notes": ["Charges from +1 to −1 were calculated, in a supercell of 56 atoms whose images lie 11.4 Å apart. There, at one mean-value k-point, away from Γ, VASP relaxed nine defect structures with PBEsol, and then, with r²SCAN+rVV10, the best at each charge that the defect held. A relaxation stops, often at its first step in the second functional, once it is predicted to gain under 4 meV more in the first or 8 meV in the second, and that gain is counted. One that runs out of steps may have up to 50 meV left. The size correction (after Kumagai and Oba) uses a static permittivity of 14.6.", "Only the nearest neighbours are listed, so longer bonds may be left out.", "A shallow level's depth isn't the hybrid's own, since the model takes its mass and permittivity from the study in r²SCAN.", "The remaining notes are on the crystal's structure and ground state.", "A real form can lie above another if it is made at high pressure or temperature. DFT can also misrank two forms, as r²SCAN puts rutile above anatase, and hcp Co above bcc."], "caution": "Some of these results are doubtful; see the notes after them.", "structure": {"origin_choice": 2, "cell": {"a": 11.412}, "sites": [["Y", "16c", 0, 0, 0], ["Zn", "8b", 0.375, 0.375, 0.375], ["Se", "32e", 0.2492, 0.2492, 0.2492]], "relaxed_in": "r²SCAN+rVV10", "starting_structure": "a calculated one from the Materials Project"}, "values": {"host_band_gap_eV": 1.06, "stable_charges": [1, 0], "transition_levels": [{"charges": "+1/0", "above_valence_band_eV": 1.04, "below_conduction_band_eV": 0.01, "kind": "shallow donor"}]}, "ground_state": {"method": "r²SCAN+rVV10", "program": "our DFT code", "energy_above_hull_meV_per_atom": 47, "magnetic_order": "none"}, "notes_on_the_results": {"notes": ["VASP then ran HSE06 on two of the defect's structures and on the perfect cell, with the atoms held. Those are the states that were stable in r²SCAN or might become so, with any other spin that lay lowest in PBEsol but that neither of the two could hold, and the hybrid hasn't tested any other charge. The valence-band top is the perfect cell's highest level, moved by r²SCAN's step from its k-point to the true top, and the gap of 1.1 eV is HSE06's by our DFT code.", "As the Fermi level rises through the gap, the defect's charge goes from +1 to 0. (+1/0) is shallow: no deeper state of its electron was found, and a hydrogen-like model with a calculated band mass of 0.22 free-electron masses binds it by roughly 0.014 eV. No negative state was found to be stable in the gap.", "Counting from the valence-band top, the study from r²SCAN+rVV10's energies, in the same gap, has (+1/0) shallow, about 0.014 eV from the conduction-band bottom by a hydrogen-like model.", "At a charge of +1, it has 6 Se at 2.71 Å, where Y had 6 Se at 2.84 Å.", "Where Zr has a partly filled d or f shell, its levels are less sure, since its structures and spins come from semilocal functionals, and a hybrid too can misplace such a shell. At a charge of −1 the extra electrons spread widely from each of the search's usual starting structures that settled in PBEsol, whose conduction band lies too low. So three distorted starting structures were relaxed again at a k-point where that band lies 0.90 eV higher. None gave a settled structure with those electrons localised in the gap. A DX centre isn't ruled out.", "The remaining notes are on the crystal's structure and ground state.", "Another structure of this formula, one built by analogy with a form of Y₂ZnS₄, in space group Pnma, lies 24 meV per atom below the crystal.", "At its size, the gap in r²SCAN+rVV10 is typically 20 to 40% too narrow, by our tests, and can be under half the real one."], "on_the_method": {"known_error": "Twenty donors' levels were 0.13 eV from measured ones on average, but the eight deeper than 0.1 eV were 0.3 off and the worst 1.2."}}, "run_times": {"this_property": ["Our DFT code, r²SCAN single point, 2 runs (14 atoms): 7 s (3×3×3 k-mesh) and 12 s (5×5×5 k-mesh) on 4 vCPUs (AMD EPYC).", "Our DFT code, r²SCAN single point with band energies, 2 runs (14 atoms, 4×4×4 k-mesh): 11 s (bands at 2 k-points) and 21 s (bands at 32 k-points) on 4 vCPUs (AMD EPYC).", "Our DFT code, HSE06 single point (14 atoms, 4×4×4 k-mesh): 40 s on 16 vCPUs (Intel Xeon).", "Our DFT code, r²SCAN single point with band energies (14 atoms, 4×4×4 k-mesh, bands at 4 k-points): 13 s on 4 vCPUs (Intel Xeon).", "Our DFT code, r²SCAN DFPT Γ-point phonons, permittivity and Born charges with their ground state (14 atoms, 5×5×5 k-mesh, 7×7×7 k-mesh for the density and further k-points of its own for the field's response): 74 s on 16 vCPUs (AMD EPYC).", "pydefect, finite-size charge corrections, 9 runs: 2 to 3 s each on 4 vCPUs (Intel Xeon), summing to 21 s.", "Its runs, timed or not, include those on the perfect crystal, and the semilocal search for the defect's structures."]}}